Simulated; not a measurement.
{"formula": "AgC3N2H6S", "space_group": "P-1", "property": "electronic permittivity and Born charges", "method": {"name": "HSE06 perturbation theory, with the ions held, on the structure from r²SCAN+rVV10", "program": "dft", "known_error": "In our tests of HSE06 on 19 crystals without moments, the electronic permittivity was typically 2% from the measured one, and at worst 35% too low, but no tested crystal was molecular or hydrogen-bonded."}, "notes": ["The indices and the reflectance, at normal incidence, hold well below the gap and above the vibrations, and the polarisability is by Clausius and Mossotti's relation. A single permittivity is a mean over directions, and the single index and the reflectance follow from the mean electronic permittivity. The principal indices are listed lowest first, and the birefringence is their spread.", "Tensors have x along a and y in the plane of a and b, and a Born tensor is that of the atom at its site's listed position, with a row for each direction of the field. An element's sites are numbered in the structure's order.", "The structure's stability wasn't tested in HSE06.", "The remaining notes are on the crystal's structure and ground state.", "r²SCAN+rVV10 puts Cu's and Ag's filled d levels too high, so such a compound's gap is typically 0.6 to 1.1 eV too narrow, and can close."], "structure": {"cell": {"a": 5.909, "b": 6.994, "c": 7.371, "alpha": 73.72, "beta": 70.31, "gamma": 81.85}, "sites": [["Ag", "2i", 0.0287, 0.1491, 0.1051], ["C", "2i", 0.3915, 0.7541, 0.1337], ["C", "2i", 0.4621, 0.0629, 0.4116], ["C", "2i", 0.4997, 0.7169, 0.6337], ["N", "2i", 0.2424, 0.6766, 0.6912], ["N", "2i", 0.3988, 0.2592, 0.9345], ["H", "2i", 0.1904, 0.7002, 0.5679], ["H", "2i", 0.2215, 0.5295, 0.7613], ["H", "2i", 0.2708, 0.0466, 0.4383], ["H", "2i", 0.3956, 0.3421, 0.4953], ["H", "2i", 0.4381, 0.9907, 0.7216], ["H", "2i", 0.4358, 0.3632, 0.242], ["S", "2i", 0.0977, 0.7668, 0.2354]], "relaxed_in": "r²SCAN+rVV10", "starting_structure": "a measured one from the Crystallography Open Database"}, "values": {"electronic_permittivity": 3.09, "refractive_index": 1.76, "principal_refractive_indices": [1.65, 1.689, 1.92], "birefringence": 0.27, "reflectance_below_the_gap": 0.075, "electronic_polarisability_Å3_per_formula_unit": 13.5, "electronic_permittivity_tensor": [[3.58, -0.23, -0.18], [-0.23, 2.8, 0.01], [-0.18, 0.01, 2.87]], "born_charges_e": [{"site": "Ag", "mean": 1.03, "tensor": [[1.23, -0.2, -0.02], [-0.19, 0.92, 0.08], [-0.12, 0.14, 0.94]]}, {"site": "C1", "mean": 0.79, "tensor": [[2.2, -0.47, -1.06], [-0.71, 0.08, 0.35], [-0.48, 0.12, 0.1]]}, {"site": "C2", "mean": 0.04, "tensor": [[0.05, -0.11, -0.04], [-0.03, -0.06, 0.01], [-0.01, 0.04, 0.12]]}, {"site": "C3", "mean": 0.35, "tensor": [[0.64, 0.21, -0.13], [0.07, 0.19, 0.02], [-0.28, 0.01, 0.23]]}, {"site": "N1", "mean": -0.84, "tensor": [[-0.95, 0.09, 0.04], [0.02, -0.8, -0.04], [0.18, -0.15, -0.78]]}, {"site": "N2", "mean": -1.13, "tensor": [[-2.07, 0.21, 0.66], [0.45, -0.67, -0.12], [0.3, -0.01, -0.64]]}, {"site": "H1", "mean": 0.31, "tensor": [[0.25, -0.01, 0.08], [0, 0.24, 0], [0.21, -0.03, 0.45]]}, {"site": "H2", "mean": 0.33, "tensor": [[0.33, -0.09, 0.07], [-0.02, 0.35, -0.16], [-0.03, -0.03, 0.3]]}, {"site": "H3", "mean": -0.01, "tensor": [[-0.21, -0.01, 0.06], [-0.02, 0.06, 0.06], [0.02, 0.06, 0.11]]}, {"site": "H4", "mean": -0.06, "tensor": [[-0.05, 0.03, 0.15], [0.03, -0.02, -0.18], [0.11, -0.13, -0.11]]}, {"site": "H5", "mean": -0.02, "tensor": [[0.1, 0.07, 0.06], [0.08, -0.03, -0.06], [0.07, -0.07, -0.13]]}, {"site": "H6", "mean": 0.03, "tensor": [[-0.04, -0.01, -0.06], [0.03, 0.13, 0.12], [-0.01, 0.07, -0.01]]}, {"site": "S", "mean": -0.82, "tensor": [[-1.49, 0.29, 0.2], [0.29, -0.39, -0.06], [0.05, -0.01, -0.59]]}]}, "ground_state": {"method": "r²SCAN+rVV10", "program": "dft", "energy_above_hull_meV_per_atom": 168, "magnetic_order": "none"}, "notes_on_the_results": {"notes": ["Light that passes straight through the layers has indices of 1.673 and 1.909, which differ by 0.236.", "The remaining notes are on the crystal's structure and ground state.", "Its volume ends 6% smaller than in the measured structure from which it began. The calculation leaves out thermal and zero-point expansion."]}, "run_times": {"this_property": ["HSE06 single point (26 atoms, 12 k-points): 11 s on 16 vCPUs (Intel Xeon).", "HSE06 DFPT permittivity and Born charges with their ground state (26 atoms, 12 k-points, further k-points of its own for the field's response): 1.7 min on 16 vCPUs (Intel Xeon).", "Together these used 30 vCPU-minutes."]}}